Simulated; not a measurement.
{"series": "Capture at the levels of Zn_Si in silicon", "what_changes": "the charge", "about": "These values are gathered from the members' own records, and the series may have further members that aren't given here. A pair of members is compared in the methods that have both. The methods disagree on it if two put it in opposite orders, each by more than any stated margin, and it's otherwise too close to tell if one is within that margin. Signs are counted likewise. A percentage is null where the mean size is within the margin. Agreement between methods doesn't show that they're right.", "quantities": [{"quantity": "the level above the valence band, in eV", "methods_and_checks": ["DFT, in supercells of 120 to 224 sites, with the screened hybrid HSE06, r²SCAN with 1/ε∞ of exact exchange (DD-r²SCAN), the middle-range hybrid HISS and plain r²SCAN. Each has its own band edges and its own curves, along the line between the two charges' minima. A small v is a vacancy. HSE06's levels passed their lab check, missing 55 measured ones, mostly in Si, Ge and GaN, by 0.13 eV on average (10% of the gap), while HISS's and r²SCAN's failed it. HSE06's differences within a host missed by 0.14 eV, nearly their own mean size, its only three in oxides were about 0.4 eV too shallow, and no gate oxide or silicon nitride was checked."], "members": [{"member": "(0/-1)", "note": "Its own record has further notes.", "HSE06": 0.3, "DD-r²SCAN": 0.29, "HISS": 0.43, "r²SCAN": 0.2}, {"member": "(-1/-2)", "note": "Its own record has further notes.", "HSE06": 0.64, "DD-r²SCAN": 0.63, "HISS": 0.83, "r²SCAN": 0.46}], "agreement": {"margin": 0.03, "all methods": {"on_each_member's_sign": {"disagree": 0}, "on_each_pair's_order": {"disagree": 0}}, "DD-r²SCAN against HSE06": {"on_each_member's_sign": {"disagree": 0}, "on_each_pair's_order": {"disagree": 0}, "mean_difference": -0.01, "mean_absolute_difference_as_percent_of_the_mean_size": 2.1, "mean_absolute_difference_in_changes_between_members_as_percent_of_their_mean_size": 0.0}, "HISS against HSE06": {"on_each_member's_sign": {"disagree": 0}, "on_each_pair's_order": {"disagree": 0}, "mean_difference": 0.16, "mean_absolute_difference_as_percent_of_the_mean_size": 34.0, "mean_absolute_difference_in_changes_between_members_as_percent_of_their_mean_size": 17.6}, "r²SCAN against HSE06": {"on_each_member's_sign": {"disagree": 0}, "on_each_pair's_order": {"disagree": 0}, "mean_absolute_difference_as_percent_of_the_mean_size": 29.8, "mean_absolute_difference_in_changes_between_members_as_percent_of_their_mean_size": 23.5}}}, {"quantity": "the mean of the two charges' relaxation energies, in eV", "methods_and_checks": ["DFT, in supercells of 120 to 224 sites, with the screened hybrid HSE06, r²SCAN with 1/ε∞ of exact exchange (DD-r²SCAN), the middle-range hybrid HISS and plain r²SCAN. Each has its own band edges and its own curves, along the line between the two charges' minima. A small v is a vacancy. These missed their lab check: 20 in HSE06, mostly in GaN, were too large by 0.17 eV on average (53% of their mean), as an offset and not a factor, though changes within a host were good to 28%."], "members": [{"member": "(0/-1)", "note": "Its own record has further notes. HSE06's and DD-r²SCAN's rest on an extended curve.", "HSE06": 0.12, "DD-r²SCAN": 0.1, "HISS": 0.18, "r²SCAN": 0.04}, {"member": "(-1/-2)", "note": "Its own record has further notes. r²SCAN's rests on an extended curve.", "DD-r²SCAN": 0.12, "HISS": 0.2, "r²SCAN": 0.06}]}, {"quantity": "the classical barrier to capturing an electron, in eV, where the level is in the gap and the curves give one under 2.5", "methods_and_checks": ["DFT, in supercells of 120 to 224 sites, with the screened hybrid HSE06, r²SCAN with 1/ε∞ of exact exchange (DD-r²SCAN), the middle-range hybrid HISS and plain r²SCAN. Each has its own band edges and its own curves, along the line between the two charges' minima. A small v is a vacancy. These missed their lab check: half of 16 in HSE06 were 0.12 to 2.3 eV where the measured activation energy is under 0.09, so a high one doesn't show that the real capture is slow."], "members": [{"member": "(0/-1)", "note": "Its own record has further notes. HSE06's, DD-r²SCAN's, HISS's and r²SCAN's rest on an extended curve."}, {"member": "(-1/-2)", "note": "Its own record has further notes."}]}, {"quantity": "the classical barrier to capturing a hole, in eV, where the level is in the gap and the curves give one under 2.5", "methods_and_checks": ["DFT, in supercells of 120 to 224 sites, with the screened hybrid HSE06, r²SCAN with 1/ε∞ of exact exchange (DD-r²SCAN), the middle-range hybrid HISS and plain r²SCAN. Each has its own band edges and its own curves, along the line between the two charges' minima. A small v is a vacancy. These missed their lab check: half of 16 in HSE06 were 0.12 to 2.3 eV where the measured activation energy is under 0.09, so a high one doesn't show that the real capture is slow."], "members": [{"member": "(0/-1)", "note": "Its own record has further notes. HSE06's, DD-r²SCAN's, HISS's and r²SCAN's rest on an extended curve."}, {"member": "(-1/-2)", "note": "Its own record has further notes. HSE06's, DD-r²SCAN's and HISS's rest on an extended curve."}]}]}